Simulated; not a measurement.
{"formula": "Tl6PuBr8", "space_group": "P-31m", "property": "Bader charges", "method": {"name": "r²SCAN+U (U = 1 eV on Pu), with Bader's analysis of the density", "program": "our DFT code", "known_error": "In our tests on over 100 crystals, our DFT code's and VASP's mean charges of an element differed by 0.01 e in the median, and by about 0.3 e at most, in perchlorates, where our DFT code's match a calculation with all the electrons."}, "notes": ["A Bader charge is not an oxidation state: in a salt it's usually smaller, and in an alloy it also counts how the atoms share the space.", "Our own script averages the atoms' charges, and gives any maximum of the density on a bond between two like atoms of a non-metal or metalloid to those atoms.", "The values leave out spin–orbit coupling.", "The remaining notes are on the crystal's structure and ground state.", "With spin–orbit coupling a gap in r²SCAN+U is usually too narrow, so it needn't be nearer the real one than the gap without.", "r²SCAN+U can choose the wrong magnetic order, or give one to a crystal that really has none."], "caution": "The crystal's structure or ground state is in some doubt; see the notes after the results.", "values": {"mean_charges_e": {"Tl": 0.67, "Pu": 1.54, "Br": -0.7}, "mean_basin_volumes_Å3": {"Tl": 32.7, "Pu": 23.7, "Br": 37.4}}, "structure": {"cell": {"a": 9.889, "c": 6.389}, "sites": [["Tl", "6k", 0.3839, 0, 0.2335], ["Pu", "1a", 0, 0, 0], ["Br", "2c", "1/3", "2/3", 0], ["Br", "6k", 0.257, 0, 0.7516]], "relaxed_in": "r²SCAN+U (U = 1 eV on Pu)", "starting_structure": "a calculated one from the Alexandria database"}, "ground_state": {"method": "r²SCAN+U", "program": "our DFT code", "energy_above_hull_meV_per_atom": 71, "magnetic_order": "ferromagnetic", "kind_of_order_is_decided_in_this_method": false}, "notes_on_the_results": {"notes": ["The basins leave out 4% of the cell, where the density is under 0.001 electrons per bohr³.", "The remaining notes are on the crystal's structure and ground state.", "The ground state's moments on plutonium are the spins alone, without the orbital moments that spin–orbit coupling brings. The real moments on plutonium, and their order, may be quite different, or they may vanish.", "The magnetic order is undecided, since the lowest states are too close to rank with confidence.", "The gap depends on the order: in r²SCAN+U and on the same k-points, another state, with opposed spins and no net moment, has a gap that is 0.05 eV wider."]}, "run_times": {"this_property": ["Our DFT code, r²SCAN+U single point with Bader charges (15 atoms, 96 k-points, spin-polarised): 43 s on 16 vCPUs (Intel Xeon)."]}}